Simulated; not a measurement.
{"material": "amorphous SiO₂/largely crystalline HfO₂ with an oxide layer of 50% C and 50% Ca", "family": "dipole layers between amorphous silica and largely crystalline hafnia", "design": {"dopant": "C", "codopant": "Ca", "share": 50}, "added_cations_1e14_per_cm2": {"C": 3.63, "Ca": 3.63}, "method": "Learned potentials made this structure. NEP89 quenched the two films, and PET-MAD relaxed them, and then, with every mass set to 25 u, melted the middle of the stack at 5000 K, held it at 3200 K for 4.5 ps, cooled it to 1400 K in 9 ps and then to 100 K, and relaxed it. r²SCAN at 500 eV (PAW, Γ point, dipole correction) then relaxed it for up to 12 steps, towards 0.12 eV/Å. Atoms tagged 0 stayed where the potentials put them, and those tagged 2 moved as one body. The undoped stacks' and crystalline oxides' values were calculated beforehand in the DFT code, with the same PAW files. A threshold shift is the vacuum step of a blank, which is the same stack with a layer of HfO₂, less this stack's. In trials with C alone, no chain of bonds joined the silica to the hafnia in 12 of 16 cells. The shift of such a cell is that of two separate faces with the oxide between them, and not of a bonded gate stack. About half of the carbon was free CO₂.", "check_against_measurements": "This method missed its check: for six elements, differences between mean shifts were 0.32 V off, where 0.25 was allowed and predicting no change gives 0.44. That supports a large change's direction, and not its size. The other quantities are unchecked. No measured shift was compared for C. No measured shift was compared for Ca.", "limits": "There is no silicon channel, gate metal or fixed charge, and the layer was put at the interface by hand. The potentials have no explicit long-range electrostatics. PET-MAD's energies favour large dipoles more than r²SCAN's do, so it probably exaggerates differences between layers. The slab's free faces can set its gap. The melt's height is fixed by an assumed volume for each oxide, which the added thickness mostly repeats.", "note": "This is one small glass. Its step scatters from glass to glass by 0.6 to 1.2 V, depending on the layer, so only the mean of many is a prediction. A state's shares are as the DFT code divides it among the atoms, and another division would give other shares.", "zero_of_the_shifts": "The blank only adds HfO₂ to HfO₂, which should shift nothing, yet its vacuum step lies 0.26 ± 0.05 V from that of the stack with no layer, for an unknown cause. So the zero of these shifts is unsure by about that much, and those from the blank were mostly more negative than the measured ones.", "threshold_shift_of_all_cells_V": {"mean": -0.777, "standard_error": 0.092, "cells": 124, "mean_from_the_stack_with_no_layer": -0.517}, "r2SCAN": {"vacuum_step_hafnia_less_silica_eV": -0.015, "slab_gap_eV": 3.833, "highest_filled_state_shares": {"Si": 0.0, "O": 0.94, "Hf": 0.05, "C": 0.0, "Ca": 0.01}, "lowest_empty_state_shares": {"Si": 0.27, "O": 0.71, "Hf": 0.0, "C": 0.01, "Ca": 0.02}, "threshold_shift_V": -1.378, "largest_force_left_eV_per_angstrom": 0.094, "dopants": {"C": {"effective_coordination_number": 2.69, "oxygen_bond_angstrom": 1.254, "share_of_its_oxygens_on_Si": 0.0, "share_of_its_oxygens_on_Hf": 0.45}, "Ca": {"effective_coordination_number": 5.42, "oxygen_bond_angstrom": 2.378, "share_of_its_oxygens_on_Si": 0.05, "share_of_its_oxygens_on_Hf": 0.71}}, "Si_O_Si_bridges": 48, "oxygens_on_one_Si": 0, "O_O_bonds": 0}, "structure_from_the_learned_potentials": {"cell_angstrom": [10.5, 10.5, 29.0], "elements": "Si O O O O O O O O O Si Si O Si O O O O O Si O O Si Si Si O O Si O O O O O Si Si Si Si O O O Si O Si O O Si O Si O O O O O O O Si Si O O Si O Si Si O O Si O O O O O Si Hf Hf O Hf Hf O O O Hf O Hf O O O O O O O O O O O Hf Hf O O O O O O O O O O O Hf O O O Hf O Hf Hf O Hf O O Hf O Hf Hf O O Hf O O Hf O O Hf Hf O Hf O O O Hf O Hf O O Hf O C C O O O O O C Ca O Ca O Ca O Ca O C O O", "tags": "01001000000011111010000110011010001111010101011010101011001001100001111011121212221222222221112211222112122112121211121212221112211121211112122111111111111111111111", "positions_angstrom": [[1.001, 0.464, 6.003], [0.601, 7.67, 11.811], [0.733, 9.462, 5.377], [10.414, 1.648, 5.662], [2.708, 9.0, 11.612], [9.079, 9.995, 8.341], [3.467, 5.588, 7.216], [7.79, 6.24, 5.015], [2.524, 7.428, 5.39], [0.857, 7.606, 7.328], [3.625, 1.691, 6.467], [9.263, 5.832, 5.598], [9.124, 1.88, 12.06], [4.181, 9.531, 11.336], [6.306, 1.947, 12.152], [7.574, 4.082, 11.927], [7.31, 6.644, 11.382], [1.061, 4.887, 7.565], [10.356, 1.228, 9.795], [0.24, 6.236, 7.958], [2.949, 3.075, 6.954], [9.174, 3.035, 7.695], [0.988, 7.881, 5.726], [8.148, 5.304, 11.046], [2.332, 3.725, 11.0], [4.939, 6.402, 5.067], [7.831, 2.153, 5.637], [0.062, 1.445, 11.381], [0.32, 6.39, 9.544], [4.55, 7.909, 7.147], [4.906, 1.827, 9.897], [6.599, 3.22, 7.695], [0.977, 0.293, 7.609], [2.572, 4.368, 7.828], [7.724, 2.529, 11.523], [0.048, 10.428, 8.855], [0.512, 6.191, 11.134], [7.41, 9.025, 10.199], [10.41, 6.859, 5.005], [5.32, 8.452, 11.77], [3.802, 6.824, 6.182], [7.738, 2.343, 9.915], [9.294, 2.764, 6.071], [8.075, 4.825, 9.471], [5.089, 1.95, 5.799], [6.433, 7.83, 10.74], [2.672, 3.934, 9.412], [7.906, 3.385, 8.672], [0.544, 0.005, 11.996], [3.947, 0.714, 7.7], [4.316, 0.474, 12.139], [9.305, 6.053, 7.222], [0.774, 9.278, 9.74], [6.349, 5.993, 7.177], [1.192, 2.63, 11.451], [4.774, 1.934, 11.498], [7.565, 9.588, 8.671], [6.233, 4.165, 5.24], [1.775, 5.197, 11.488], [6.339, 5.727, 5.57], [6.504, 0.295, 8.445], [4.974, 0.545, 8.902], [1.124, 9.134, 11.317], [2.498, 0.951, 5.555], [7.126, 8.416, 7.652], [6.422, 2.822, 6.108], [9.533, 4.225, 5.346], [9.652, 5.479, 11.605], [5.658, 7.178, 9.468], [3.712, 3.153, 11.743], [4.422, 9.791, 9.763], [5.906, 7.376, 7.882], [2.104, 3.099, 19.757], [8.747, 2.902, 19.867], [1.28, 1.217, 19.257], [8.852, 7.034, 23.566], [5.36, 8.065, 19.908], [1.849, 8.289, 21.981], [3.61, 9.432, 20.344], [1.852, 0.314, 22.176], [3.601, 9.701, 22.465], [5.351, 8.289, 21.983], [6.962, 5.179, 18.515], [0.104, 5.885, 23.989], [3.601, 3.078, 23.936], [8.852, 5.562, 22.18], [0.101, 8.324, 23.938], [5.35, 3.038, 21.98], [7.097, 3.077, 23.936], [7.101, 8.327, 23.941], [3.603, 0.638, 23.99], [0.56, 6.523, 14.641], [3.31, 2.374, 18.022], [8.636, 9.207, 18.178], [3.602, 4.449, 22.465], [0.101, 9.699, 22.468], [3.808, 0.065, 16.936], [6.785, 0.818, 16.773], [0.102, 3.076, 23.934], [7.1, 0.637, 23.995], [1.852, 3.039, 21.98], [7.145, 9.392, 20.358], [0.12, 3.859, 20.218], [3.602, 5.887, 23.992], [3.701, 4.222, 20.352], [8.85, 8.289, 21.983], [5.353, 0.313, 22.176], [0.024, 10.421, 18.309], [5.766, 3.519, 18.12], [5.35, 5.563, 22.177], [1.873, 9.219, 18.356], [7.101, 9.7, 22.47], [2.065, 6.472, 17.254], [1.853, 7.034, 23.563], [5.226, 2.693, 19.973], [2.48, 7.821, 14.718], [7.19, 0.246, 18.721], [8.85, 0.313, 22.181], [5.88, 8.877, 18.108], [5.352, 1.784, 23.564], [8.532, 6.694, 18.032], [8.851, 1.785, 23.565], [5.351, 7.034, 23.566], [7.1, 5.888, 23.99], [3.494, 1.699, 20.464], [3.167, 0.395, 18.867], [8.584, 4.049, 18.237], [0.102, 0.637, 23.99], [1.852, 1.786, 23.563], [6.921, 6.808, 19.91], [10.41, 9.44, 20.221], [1.941, 7.932, 19.869], [7.1, 4.45, 22.465], [1.81, 4.44, 18.09], [0.102, 4.45, 22.464], [5.241, 0.867, 18.928], [7.107, 1.71, 20.177], [0.157, 6.932, 19.824], [8.86, 7.966, 19.853], [1.854, 5.564, 22.173], [5.08, 1.848, 16.982], [3.597, 8.328, 23.935], [8.85, 3.038, 21.981], [7.278, 7.886, 16.954], [7.061, 4.203, 20.363], [1.512, 7.168, 14.695], [2.271, 5.209, 17.105], [0.637, 1.285, 16.712], [2.719, 4.69, 16.06], [3.695, 7.095, 19.374], [6.082, 6.356, 17.1], [9.061, 1.238, 18.735], [7.237, 8.738, 14.523], [5.834, 0.49, 14.287], [6.1, 8.797, 15.231], [3.757, 8.272, 16.831], [0.168, 9.712, 16.237], [10.346, 5.406, 18.262], [7.405, 9.458, 13.527], [2.406, 2.41, 15.697], [1.285, 0.507, 14.727], [0.696, 0.308, 15.805], [4.582, 2.105, 15.124], [8.139, 7.977, 15.061]]}, "structure_after_r2SCAN": {"cell_angstrom": [10.5, 10.5, 29.0], "elements": "Si O O O O O O O O O Si Si O Si O O O O O Si O O Si Si Si O O Si O O O O O Si Si Si Si O O O Si O Si O O Si O Si O O O O O O O Si Si O O Si O Si Si O O Si O O O O O Si Hf Hf O Hf Hf O O O Hf O Hf O O O O O O O O O O O Hf Hf O O O O O O O O O O O Hf O O O Hf O Hf Hf O Hf O O Hf O Hf Hf O O Hf O O Hf O O Hf Hf O Hf O O O Hf O Hf O O Hf O C C O O O O O C Ca O Ca O Ca O Ca O C O O", "tags": "01001000000011111010000110011010001111010101011010101011001001100001111011121212221222222221112211222112122112121211121212221112211121211112122111111111111111111111", "positions_angstrom": [[1.001, 0.464, 6.003], [0.602, 7.659, 11.795], [0.733, 9.462, 5.377], [10.414, 1.648, 5.662], [2.714, 8.985, 11.573], [9.079, 9.995, 8.341], [3.467, 5.588, 7.216], [7.79, 6.24, 5.015], [2.524, 7.428, 5.39], [0.857, 7.606, 7.328], [3.625, 1.691, 6.467], [9.263, 5.832, 5.598], [9.148, 1.879, 12.051], [4.189, 9.523, 11.336], [6.342, 1.912, 12.115], [7.58, 4.065, 11.917], [7.323, 6.635, 11.377], [1.061, 4.887, 7.565], [10.374, 1.229, 9.788], [0.24, 6.236, 7.958], [2.949, 3.075, 6.954], [9.174, 3.035, 7.695], [0.988, 7.881, 5.726], [8.155, 5.295, 11.048], [2.353, 3.723, 10.996], [4.939, 6.402, 5.067], [7.831, 2.153, 5.637], [0.086, 1.437, 11.377], [0.316, 6.387, 9.54], [4.55, 7.909, 7.147], [4.902, 1.823, 9.905], [6.599, 3.22, 7.695], [0.977, 0.293, 7.609], [2.572, 4.368, 7.828], [7.749, 2.518, 11.507], [0.049, 10.423, 8.859], [0.521, 6.18, 11.131], [7.415, 9.019, 10.191], [10.41, 6.859, 5.005], [5.321, 8.436, 11.764], [3.802, 6.824, 6.182], [7.762, 2.332, 9.9], [9.294, 2.764, 6.071], [8.074, 4.821, 9.468], [5.089, 1.95, 5.799], [6.445, 7.827, 10.745], [2.694, 3.938, 9.406], [7.906, 3.385, 8.672], [0.548, -0.01, 11.969], [3.947, 0.714, 7.7], [4.319, 0.464, 12.121], [9.305, 6.053, 7.222], [0.776, 9.266, 9.724], [6.349, 5.993, 7.177], [1.212, 2.627, 11.428], [4.787, 1.919, 11.516], [7.565, 9.588, 8.671], [6.233, 4.165, 5.24], [1.791, 5.194, 11.476], [6.339, 5.727, 5.57], [6.504, 0.295, 8.445], [4.973, 0.544, 8.911], [1.128, 9.119, 11.303], [2.498, 0.951, 5.555], [7.126, 8.416, 7.652], [6.422, 2.822, 6.108], [9.533, 4.225, 5.346], [9.666, 5.453, 11.59], [5.675, 7.17, 9.465], [3.73, 3.153, 11.744], [4.439, 9.778, 9.758], [5.906, 7.376, 7.882], [2.388, 3.19, 19.54], [9.042, 2.998, 19.655], [1.574, 1.311, 19.036], [9.146, 7.131, 23.354], [5.658, 8.181, 19.703], [2.142, 8.385, 21.77], [3.902, 9.538, 20.126], [2.146, 0.41, 21.965], [3.895, 9.797, 22.254], [5.645, 8.385, 21.772], [7.263, 5.28, 18.32], [0.398, 5.981, 23.778], [3.895, 3.174, 23.725], [9.145, 5.658, 21.968], [0.395, 8.421, 23.727], [5.644, 3.134, 21.769], [7.391, 3.173, 23.724], [7.395, 8.423, 23.73], [3.896, 0.734, 23.778], [0.753, 6.688, 14.61], [3.603, 2.472, 17.788], [8.928, 9.298, 17.965], [3.896, 4.546, 22.254], [0.395, 9.796, 22.256], [4.111, 0.155, 16.714], [7.077, 0.938, 16.528], [0.396, 3.172, 23.723], [7.394, 0.734, 23.783], [2.146, 3.136, 21.769], [7.435, 9.503, 20.142], [0.413, 3.959, 19.993], [3.896, 5.983, 23.781], [3.984, 4.323, 20.122], [9.144, 8.385, 21.772], [5.647, 0.41, 21.964], [0.313, 10.519, 18.097], [6.056, 3.64, 17.91], [5.644, 5.66, 21.965], [2.156, 9.315, 18.116], [7.395, 9.796, 22.258], [2.32, 6.524, 17.035], [2.147, 7.13, 23.352], [5.517, 2.797, 19.774], [2.653, 8.024, 14.624], [7.476, 0.349, 18.506], [9.144, 0.409, 21.969], [6.192, 8.985, 17.896], [5.646, 1.881, 23.352], [8.829, 6.784, 17.852], [9.145, 1.881, 23.354], [5.645, 7.131, 23.354], [7.394, 5.984, 23.778], [3.788, 1.801, 20.232], [3.465, 0.491, 18.633], [8.869, 4.136, 18.023], [0.396, 0.733, 23.779], [2.146, 1.882, 23.352], [7.206, 6.918, 19.716], [10.72, 9.531, 20.004], [2.222, 8.06, 19.665], [7.394, 4.547, 22.254], [2.058, 4.463, 17.795], [0.396, 4.546, 22.253], [5.537, 0.983, 18.696], [7.397, 1.811, 19.955], [0.459, 7.039, 19.612], [9.153, 8.059, 19.653], [2.148, 5.66, 21.962], [5.371, 1.992, 16.782], [3.891, 8.424, 23.724], [9.144, 3.135, 21.77], [7.584, 7.972, 16.754], [7.362, 4.307, 20.149], [1.698, 7.348, 14.646], [2.513, 5.264, 16.838], [0.916, 1.403, 16.513], [2.956, 4.783, 15.769], [3.986, 7.252, 19.091], [6.374, 6.468, 16.913], [9.354, 1.327, 18.535], [7.514, 8.716, 14.286], [6.247, 0.542, 14.279], [6.418, 8.853, 15.049], [4.052, 8.323, 16.708], [0.369, 9.86, 15.986], [10.643, 5.502, 18.059], [7.646, 9.404, 13.258], [2.688, 2.487, 15.5], [1.459, 0.689, 14.481], [0.91, 0.458, 15.576], [4.889, 2.188, 14.911], [8.397, 7.931, 14.807]]}, "run_times": ["melt and quench of 2 cells with the learned potential PET-MAD, 64 runs (164 atoms): 2,156 to 4,932 s each on 4 vCPUs (AMD EPYC, Intel Xeon).", "r²SCAN relaxation, 125 runs (164 atoms): 141 to 1,114 s each on 16 vCPUs (AMD EPYC, Intel Xeon).", "HSE06 single point, 4 runs (164 atoms): 451 to 696 s each on 16 vCPUs (AMD EPYC)."]}